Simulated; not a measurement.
{"fragment": "Mo((CH3)3CN)2(N(CH3)2)(NH3)", "formula": "MoC10H27N4", "face": "β-Mo₂N(001)", "about": "Part of a network of reactions for the thermal atomic layer deposition of Mo2N on itself. The slab was cut from the crystal at rev-vdW-DF2's lattice (a = 4.244, c = 7.987 Å), and is 10.3 Å thick, with its lowest 67% of atoms held and Mo and N outermost. In rev-vdW-DF2 it had the lowest surface energy of 12 endings with the film's own formula, of 8 low-index faces that aren't polar, each in its smallest cell. In rev-vdW-DF2's tests of this slab with Cl, CO and an adatom, a finer k-mesh than the energies' moved an energy of adsorption by up to 0.03 eV (1.3%), a wider cell (where the site was the same) by 0.01 eV (0.4%), and more held layers by 0.01 eV (0.6%), where the percentages are of those energies' mean size. In rev-vdW-DF2 3.5% of the bulk crystal's phonon modes are imaginary, down to 125i cm⁻¹, so it may distort, though this slab didn't. By that functional's static energies this ending would take up more N wherever the film is stable, so a lone fragment here binds to a face that would probably be partly covered. Vibrations are taken on a rigid slab, so by the reduced mass the stretch of a bond to one of its N, other than H's, can be a quarter or more too low. The film is taken to be this form of the crystal, though it may grow in another, or be amorphous.", "method": "Plane-wave PAW DFT. rev-vdW-DF2 made the structures and vibrations, from starts that learned potentials proposed, and r²SCAN+rVV10, optB88-vdW and RPBE are single points on those structures. optB88-vdW is close kin to rev-vdW-DF2, so their agreement shows little, and RPBE has no dispersion, so it binds large fragments too weakly. A star marks what is adsorbed. Each fragment is alone in its cell on a clean face, where a film that grows is crowded and rough. Energies are electronic, with no zero-point energy unless they say so. The slab is Mo108N54, with its lowest 108 atoms held, in a cell of 1.62 nm² by 27.5 Å, with a dipole correction. Its k-mesh is 2×2 shifted for structures and 2×2 shifted for energies, which are extrapolated from a Gaussian smearing of 0.2 eV. Each energy had a search for lower electronic states. rev-vdW-DF2's also tested for a magnet, and the other methods have spin only where it found one. Free molecules and solids were relaxed in rev-vdW-DF2 too, in cells and meshes of their own, and each method has one cutoff for them and the slab. Atoms count as bonded within 1.22 times the sum of their covalent radii plus 0.1 Å, and hollows of different stacking aren't told apart. Wavenumbers are with the slab held still, so by the reduced mass the stretch of a bond to one of its atoms is too low, by up to about half where that atom is much the lighter.", "search": "The learned potential PET-MAD relaxed 112 starts, which were made by docking it at random sites. It then tried 96 changes to the lowest. Another learned potential relaxed 144 more starts. DFT relaxed 4 of the proposed structures.", "known_errors": ["Against 9 binding energies of H, O and small molecules on Ru, Rh and Ir, derived from measurements, the mean absolute error was 0.33 eV (29% of the mean size) in rev-vdW-DF2, 0.49 (43%) in r²SCAN+rVV10, 0.33 (29%) in optB88-vdW and 0.29 (25%) in RPBE. In rev-vdW-DF2, all of them were too strong. RPBE's error is mostly that of NH₃ and two alkanes, which it binds too weakly or not at all. In rev-vdW-DF2, 7 differences between them of over 0.2 eV (0.61 on average) were 25% off, and 100% had the right sign. So rev-vdW-DF2 missed our pass mark (0.2 eV and 25%, with differences under 50% off and 85% right in sign). Trends between faces are barely tested. No measured case had a halogen, a precursor or a large ligand, or was on Mo or a compound.", "In all 26 whole reactions that were checked against tabulated enthalpies (of metal halides, carbonyls and RuO₄), all four methods put the way from the gaseous precursor to the film too far uphill, by a mean 1.6 to 1.9 eV a molecule (47% to 57% of the mean size). Their spread doesn't show this error, and how it's shared among the steps is unknown.", "A random 75 early fragments were searched again, about three times as hard and from another seed. In rev-vdW-DF2 that found a state over 0.1 eV lower (3% of a mean formation energy) in 6 of them, by at most 0.8 eV. The larger ones among them had had about 50 to 65 starts on PET-MAD, where later ones have 112."], "first_starts_that_became_something_else_on_PET-MAD": {"Mo((CH3)3CN)2(N(CH3)2)* + NH3*": 31, "Mo((CH3)3CN)(N(CH3)2)(NH3)* + (CH3)3CN*": 1, "Mo((CH3)3CN)2(NH3)* + N(CH3)2*": 1}, "formation_energy_eV": {"reaction": "Mo(solid) + 10 CH4(g) + 4 NH3(g) → Mo((CH3)3CN)2(N(CH3)2)(NH3)* + 12.5 H2(g)", "rev-vdW-DF2": 3.49, "r²SCAN+rVV10": 4.05, "optB88-vdW": 3.03, "RPBE": 9.47, "range": "6.44 eV, 129% of their mean size (1.02 eV without RPBE)", "signs": "agree"}, "in_rev-vdW-DF2": {"bonded": "Mo to 4 Mo; N to 1 Mo (×3)", "bonds_to_the_slab_Å": {"Mo1–Mo(s)": [2.78, 2.79, 2.89, 3.0], "N15–Mo(s)": [2.05], "N29–Mo(s)": [2.05], "N34–Mo(s)": [2.16]}, "own_bonds_Å": {"C2–C6": 1.54, "C6–C7": 1.54, "C6–C11": 1.54, "Mo1–N15": 1.97, "C6–N15": 1.47, "C16–C20": 1.54, "C20–C21": 1.54, "C20–C25": 1.54, "Mo1–N29": 1.97, "C20–N29": 1.47, "Mo1–N34": 2.17, "C30–N34": 1.47, "N34–C35": 1.47, "Mo1–N39": 2.3}, "bader_charge_e": -0.95, "bader_charges_e": {"Mo1": 1.28, "C2": 0.02, "C6": 0.38, "C7": 0.01, "C11": 0.01, "N15": -1.15, "C16": 0.01, "C20": 0.38, "C21": 0.02, "C25": 0.01, "N29": -1.15, "C30": 0.29, "N34": -1.07, "C35": 0.29, "N39": -1.07}, "work_function_eV": {"clean": 4.16, "with_it": 3.07}, "d_band_centre_of_the_bonded_atoms_when_clean_eV": -0.31, "largest_move_of_a_slab_atom_Å": 0.2, "wavenumbers_cm-1": "63 64 70 80 83 88 104 128 142 156 176 179 180 198 200 218 219 224 243 252 259 268 278 290 293 306 314 325 326 330 352 354 364 366 387 388 468 497 510 514 522 529 543 567 584 604 764 769 868 868 881 882 910 911 921 954 977 979 988 1000 1001 1003 1053 1106 1110 1142 1151 1171 1174 1178 1178 1184 1189 1289 1290 1314 1317 1344 1347 1352 1376 1397 1399 1409 1413 1414 1417 1418 1423 1427 1431 1436 1439 1440 1445 1446 1453 1557 1567 2767 2769 2785 2788 2849 2851 2877 2880 2934 2934 2954 2958 2962 2965 2998 2999 2999 3000 3011 3012 3025 3026 3101 3106 3246 3337 3349", "structure_Å": "Mo1 0.00 0.00 1.82; C2 0.41 -2.30 4.39; H3 0.42 -3.06 5.19; H4 -0.46 -1.65 4.54; H5 1.32 -1.70 4.51; C6 0.35 -2.97 3.00; C7 -0.76 -4.03 3.03; H8 -0.50 -4.86 3.71; H9 -0.90 -4.46 2.02; H10 -1.72 -3.61 3.37; C11 1.69 -3.71 2.75; H12 1.94 -4.38 3.59; H13 1.58 -4.37 1.86; H14 2.53 -3.02 2.59; N15 0.11 -1.96 1.96; C16 1.68 3.71 2.75; H17 2.53 3.03 2.58; H18 1.57 4.38 1.86; H19 1.93 4.38 3.59; C20 0.36 2.97 3.00; C21 0.42 2.30 4.39; H22 1.34 1.70 4.51; H23 0.43 3.06 5.19; H24 -0.45 1.65 4.54; C25 -0.77 4.03 3.04; H26 -0.50 4.86 3.71; H27 -0.91 4.45 2.02; H28 -1.72 3.60 3.38; N29 0.11 1.96 1.96; C30 -2.81 -1.17 2.52; H31 -2.37 -2.10 2.15; H32 -3.91 -1.16 2.29; H33 -2.72 -1.14 3.62; N34 -2.17 0.00 1.90; C35 -2.81 1.17 2.52; H36 -3.91 1.16 2.29; H37 -2.71 1.14 3.62; H38 -2.37 2.10 2.15; N39 2.16 0.00 2.60; H40 2.71 0.82 2.32; H41 2.12 -0.01 3.63; H42 2.72 -0.82 2.31; Mo(s) -2.01 0.00 -0.25; Mo(s) 2.08 0.00 -0.34; Mo(s) 0.11 -2.03 -0.09; Mo(s) 0.11 2.03 -0.09"}, "doubts": ["Some of these results are doubtful; see the notes after them."], "notes_on_the_results": {"doubts": ["It had the program's warning on its electronic state: density in vacuum.", "In DFT 1 of its 4 starts didn't stay whole, and the lowest of those became Mo((CH3)3CN)2(N(CH3)2)* + NH3*, so this minimum may be a high and short-lived one, whose energy is no guide to how strongly the face binds it."]}, "run_times": ["a search for a fragment's poses with the learned potential PET-MAD (204 atoms): 4,234 s on 16 vCPUs (Intel Xeon).", "relaxations with a learned potential, and not DFT (204 atoms): 34 s on one shared H100.", "rev-vdW-DF2 relaxation of a slab, 5 runs (162 to 204 atoms): 446 to 3,472 s each on 16 vCPUs (AMD EPYC, Intel Xeon).", "rev-vdW-DF2 single point on a slab, with a search for lower electronic states, 3 runs (162 to 204 atoms): 73 to 807 s each on 16 vCPUs (AMD EPYC, Intel Xeon).", "r²SCAN+rVV10 single point on a slab, with a search for lower electronic states, 2 runs (162 to 204 atoms): 229 to 319 s each on 16 vCPUs (AMD EPYC).", "optB88-vdW single point on a slab, with a search for lower electronic states, 2 runs (162 to 204 atoms): 88 to 100 s each on 16 vCPUs (AMD EPYC, Intel Xeon).", "RPBE single point on a slab, with a search for lower electronic states, 2 runs (162 to 204 atoms): 68 to 78 s each on 16 vCPUs (AMD EPYC).", "rev-vdW-DF2 force constants of an adsorbate by finite differences in the DFT code, 7 runs (204 atoms): 1,630 to 2,696 s each on 16 vCPUs (AMD EPYC, Intel Xeon)."]}